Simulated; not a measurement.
{"formula": "Zr6FeAl2", "space_group": "P-62m", "property": "magnetic ordering temperature, exchange couplings and magnons", "method": {"name": "r²SCAN linear response, with a classical Monte Carlo", "program": "The DFT code and UppASD 6.0.2"}, "notes": ["The spins are turned slightly, with all the electrons free to relax, and the energy is mapped on E = −Σ J e·e over pairs of unit vectors, so a positive J favours parallel spins.", "The response is on a k-mesh of 256 points, with 192 empty bands and a smearing of 0.1 eV.", "The model leaves out anisotropy, which can hold a collinear order against a small gain.", "The Curie–Weiss temperature is much rougher than an ordering temperature, and can have the wrong sign where couplings compete.", "A coupling's neighbours are the number of such pairs that an atom of its first site has, on average.", "An element's sites are numbered as they come in the structure.", "The remaining notes are on the crystal's structure and ground state.", "r²SCAN puts the magnetic metals Cr, Fe and Co too low in energy beside many of their compounds, so one that has been made can seem unstable, most of all where that element is among its competing phases.", "A non-collinear magnetic order, of which none was calculated, may be lower.", "r²SCAN can give a metal moments that are too large, or that the real one lacks, and can choose the wrong order."], "caution": "Some of these results are doubtful; see the notes after them.", "structure": {"cell": {"a": 7.952, "c": 3.332}, "sites": [["Zr", "3f", 0.3975, 0, 0], ["Zr", "3g", 0.7493, 0, 0.5], ["Fe", "1a", 0, 0, 0], ["Al", "2d", "1/3", "2/3", 0.5]], "relaxed_in": "r²SCAN", "starting_structure": "a measured one from the Crystallography Open Database"}, "values": {"neel_temperature_K": null, "mean_field_temperature_K": null, "curie_weiss_temperature_K": 250, "model_keeps_the_order": false, "magnon_bandwidth_meV": null, "mean_spins_within_spheres_μB": {"Fe": 1.46}, "chief_couplings": [{"pair": "Fe–Fe", "distance_Å": 3.33, "neighbours": 2, "spins": "parallel", "J_meV": 38.0}, {"pair": "Fe–Fe", "distance_Å": 6.66, "neighbours": 2, "spins": "parallel", "J_meV": 2.0}, {"pair": "Fe–Fe", "distance_Å": 8.62, "neighbours": 12, "spins": "67% opposed", "J_meV": -0.7}, {"pair": "Fe–Fe", "distance_Å": 13.33, "neighbours": 2, "spins": "parallel", "J_meV": 1.9}]}, "ground_state": {"method": "r²SCAN", "program": "dft", "energy_above_hull_meV_per_atom": 40, "magnetic_order": "antiferromagnetic"}, "notes_on_the_results": {"notes": ["In this calculation it is a metal. The moment on Zr2 (0.13 μB) counts as induced, and not as a spin.", "All of one atom's couplings add up to: Fe +84.9 meV. In such a sum each counts as positive where it favours this order. The model fades them out between 7 and 14 Å, and each sum is of the faded ones, though the chief couplings are given whole. Pairs that the crystal's symmetry relates have different couplings in this order, which no Heisenberg model on a rigid lattice would give. The couplings are therefore averaged, and then add up to: Fe +83.1 meV. In the model, parallel spins lie 9.2 meV per spin above this order, with the structure held.", "Cooled in UppASD, the model ends in a spiral or canted state, 1.2 meV per spin below this order. That gain is 2.7% of the cooled state's energy. In that state the Fe–Fe pairs at 8.62 Å that are parallel in this order have a mean cosine of −0.50, and the Fe–Fe pairs at 8.62 Å that are opposed in this order have a mean cosine of −0.50. That is for the averaged couplings. With those that were calculated, a small turn lowers this order's energy.", "In a classical Monte Carlo (UppASD) the cooled state orders at 106 K, against 330 K in mean field. Since that state isn't the collinear order that was calculated, neither of its temperatures is given as a value."]}, "run_times": {"this_property": ["r²SCAN single point (18 atoms, 42 k-points, spin-polarised, light settings): 57 s on 4 vCPUs (AMD EPYC).", "r²SCAN single point with exchange couplings (18 atoms, 256 k-points, spin-polarised): 30 min on 16 vCPUs (AMD EPYC).", "UppASD, classical Heisenberg Monte Carlo temperature scan with the model's ground state (2 spins and 56 couplings per cell, supercells of some thousands of spins): 50 s on 16 vCPUs (AMD EPYC).", "Together these used 8.2 vCPU-hours."]}}